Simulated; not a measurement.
{"formula": "Sr2Pd3Sb", "space_group": "R-3m", "property": "Bader charges", "method": {"name": "r²SCAN, with Bader's analysis of the density", "program": "our DFT code", "known_error": "In our tests on over 100 crystals, our DFT code's and VASP's mean charges of an element differed by 0.01 e in the median, and by about 0.3 e at most, in perchlorates, where our DFT code's match a calculation with all the electrons."}, "notes": ["A Bader charge is not an oxidation state: in a salt it's usually smaller, and in an alloy it also counts how the atoms share the space.", "Our own script averages the atoms' charges, and gives any maximum of the density on a bond between two like atoms of a non-metal or metalloid to those atoms.", "Electrons between the atoms, as in an electride, count as an atom's unless the density has a maximum there.", "The values leave out spin–orbit coupling."], "values": {"mean_charges_e": {"Sr": 1.33, "Pd": -0.75, "Sb": -0.4}, "mean_basin_volumes_Å3": {"Sr": 18.4, "Pd": 23.0, "Sb": 25.8}}, "structure": {"cell": {"a": 5.828, "c": 13.408}, "sites": [["Sr", "6c", 0, 0, 0.3757], ["Pd", "9d", 0.5, 0, 0.5], ["Sb", "3a", 0, 0, 0]], "relaxed_in": "r²SCAN", "starting_structure": "a calculated one from the Alexandria database"}, "ground_state": {"method": "r²SCAN", "program": "our DFT code", "energy_above_hull_meV_per_atom": 74, "magnetic_order": "none"}, "run_times": {"this_property": ["Our DFT code, r²SCAN single point with Bader charges (6 atoms, 9×9×9 k-mesh): 15 s on 4 vCPUs (AMD EPYC)."]}}